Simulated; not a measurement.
{"defect": "interstitial H", "place": "1.0 Å into the amorphous SiO₂ from interface 1, the metal face, (0001), of Al₀.₂₅Ga₀.₇₅N under SiO₂", "stack": "SiO₂ on the polar faces of Al₀.₂₅Ga₀.₇₅N", "series": ["interstitial H in a stack of SiO₂ on the polar faces of Al₀.₂₅Ga₀.₇₅N, by its depth at interface 1, the metal face, (0001), of Al₀.₂₅Ga₀.₇₅N under SiO₂"], "model": "The clean cell has 266 atoms and is 11.5 × 11.5 Å in the plane. It repeats 12 Å of Al₀.₂₅Ga₀.₇₅N and 13 Å of amorphous SiO₂, with no vacuum. In the plane the Al₀.₂₅Ga₀.₇₅N has r²SCAN's lattice constant of GaN (a = 3.184 Å). About a quarter of each plane's cations are Al, at random, but its band edges are an ordered alloy's. The film is one small, fully bonded network of about 2.3 g/cm³, which stands in for the glass. Interface 1 has nine Ga–O and three Al–O bonds to the film. Interface 2 has seven N–Si and four N–Ga bonds to the film, with four Ga atoms in the film beside it. Both faces' bonding was chosen by counting electrons, to fill every bond and to offset the crystal's polarisation. The cell has one threefold Al atom and three threefold O atoms. The cell began with the bonds of a model of SiO₂ on the polar faces of GaN. That is one of 48 networks that were annealed by switching bonds under a model of springs, with six H atoms on chosen sorts of site. The learned potential PET-MAD relaxed the lowest, and r²SCAN chose among eight for a low energy, a clean gap, a small field in the channel and a usual density. The cell was aged until 47 anneals and pushes with PET-MAD proposed nothing that r²SCAN put 0.01 eV lower. r²SCAN then relaxed its atoms and its period. A real interface has many local structures, and this is only one.", "method": "Plane-wave PAW DFT in our DFT code, with waves that fade out about a cutoff of 510 eV and end at 561, the one k-point (¼, ¼, ¼) and 0.01 eV of Gaussian smearing. The meta-GGA r²SCAN and the screened hybrid HSE06 each relaxed all the atoms, at a fixed lattice. The learned potential PET-MAD, which knows no charge, relaxed 74 starts near this site and proposed 32 forms. Rough neutral single points, and then the relaxed states' orbitals, suggested which charges could be stable with the Fermi level between about -1.0 and 5.3 eV on HSE06's scale below. No charge past ±4 was tried, nor past ±2 in a cell that differs from the clean one only by an O atom or an added H. r²SCAN relaxed the likeliest forms, and some that were built by rule, with the charge +1, 0 or −1. In each charge that it held, it also relaxed any new form among the lowest two that another learned potential found from those forms and 32 or more distortions. That search had two rounds, whose starts and forms are counted together, repeats included. The second had more and other distortions, and handed up to twice as many forms to r²SCAN. HSE06 relaxed the lowest of them and further starts, with the charge +1, 0 or −1. Each charge's lowest state was then solved again, in every functional, with a free spin and a search for lower electronic states. A charge counts only if it stays at the defect. Its periodic images are removed by this study's own solution of Komsa and Pasquarello's model, with a Gaussian charge and a fitted dipole between layers of calculated permittivity, lined up at the far atoms. As a check, HSE06 relaxed each state again in a cell of twice the area, without that search. A layer's band edges are calculated apart, in the same functional on a k-mesh, and lined up by the potential at its inner atoms. They are the bulk material's, and lack a thin layer's confinement, though a monolayer's are those of the lone sheet. A crystal's have r²SCAN's shift from spin–orbit coupling, which nothing else has, and a glass's lie in the tails of its bands. No energy has vibrations or temperature.", "known_errors": "Against 10 measured levels of dangling bonds at Si and SiC under SiO₂, HSE06 was 0.58 eV off on average (28% of the gap). That failed our check, as it did no better between like cases than predicting no change. On Si its +1/0 levels were on average 0.31 eV too low (28%), and its 0/−1 levels 0.13 eV too high (12%). On SiC those of a C adatom over a second-layer C, which may not be the measured centre, were 2.01 eV too high (62%). On the hollow site, which was tried afterwards, its +1/0 level was 0.43 eV too low (13%), and its 0/−1 level 0.92 eV too high (28%). Against 46 measured levels of main-group defects in bulk crystals, placed in the middle of such stacks' channels, HSE06 gave a value for 43, and was 0.13 eV off on average (7% of the gap). That missed our marks, but beat predicting no change between like cases. Against 24 measured levels of transition metals placed likewise, HSE06 was 0.18 eV off on average (13% of the gap). That passed our check. Against 9 measured levels in insulators, which are less surely assigned, HSE06 gave a value for 7, and was 0.54 eV off on average (8% of the insulator's calculated gap), mostly too low. That missed our marks, but beat predicting no change between like cases. Against 36 measured valence offsets at insulators, HSE06 was 0.73 eV off on average (36% of their size), mostly too low. That missed our marks, but beat predicting no change between like cases. HSE06's isotropic hyperfine couplings were a median of 22% from 9 measured ones. That missed our marks, but beat predicting no change between like cases. This stack's HSE06 barrier for holes from Al₀.₂₅Ga₀.₇₅N into amorphous SiO₂, at its (0001) face, is 2.27 eV (70%) under one laboratory's measurement. A 4×4 k-mesh moved r²SCAN's formation energies of seven defects by up to 0.03 eV (about 1%) in a stack on Si that is 12 Å wide, and a Si vacancy's by 0.18 eV (about 5%) in one of 11 Å. The search for forms had one round unless the method says two, and it can miss a lower one, above all in a glass. After one round, a harder search put some charge over 0.1 eV lower in r²SCAN in 18 of 70 random defects, by 0.55 eV on average (19% of those formation energies) and up to 1.3. After two, a third round did so in 8 of 50 others, by 0.47 eV on average (23% of those formation energies) and up to 1.0. A state with fewer than two unpaired electrons had our DFT code's light search for lower electronic states, and its standard one lowered none of 180 such states. In 139 defects, VASP's r²SCAN levels on the same structures differed by 0.02 eV on average (0.8% of the first layer's HSE06 gap).", "notes": ["In HSE06's charge 0 the H is no atom or hydride, but still a proton on an anion, and each electron beyond charge +1 lies on the stack's own atoms beside it.", "The defect may have further levels in its own layer's wider gap, since a charge whose orbital lies in the bands of Al₀.₂₅Ga₀.₇₅N can't be kept on it here."], "conventions": "Edges, levels and orbitals count from each functional's own valence edge of Al₀.₂₅Ga₀.₇₅N, where that layer comes nearest to the defect. A formation energy has the Fermi level there, and exchanges atoms with H₂ molecules. Atoms keep their numbers in the clean stack. The near atoms' places count from the defect's centre, with z across the layers. Each is at its periodic image nearest that, so a bond may cross the cell's edge. An IAO charge is an atom's charge in our DFT code's intrinsic atomic orbitals. A distortion includes any shift of whole layers against each other, which so small a cell can exaggerate.", "band_edges_eV": {"HSE06": {"Al₀.₂₅Ga₀.₇₅N": {"valence": 0.0, "conduction": 3.72}, "amorphous SiO₂": {"valence": -1.0, "conduction": 6.48}}, "HISS": {"Al₀.₂₅Ga₀.₇₅N": {"valence": 0.0, "conduction": 4.6}, "amorphous SiO₂": {"valence": -1.26, "conduction": 7.28}}, "TASK": {"Al₀.₂₅Ga₀.₇₅N": {"valence": 0.0, "conduction": 3.68}, "amorphous SiO₂": {"valence": -0.9, "conduction": 7.6}}, "r²SCAN": {"Al₀.₂₅Ga₀.₇₅N": {"valence": 0.0, "conduction": 2.9}, "amorphous SiO₂": {"valence": -0.74, "conduction": 5.62}}, "G₀W₀ from HSE06, in the bulk crystal, on HSE06's scale, with no like correction to the defect's levels": {"known_error": "G₀W₀'s edges aren't shown to be better than the hybrids'. It has no vertex terms or vibrations, its gap of Si is 1.41 eV, or 26% over the 1.12 measured at room temperature, and a start from r²SCAN made seven crystals' gaps 6 to 15% narrower.", "Al₀.₂₅Ga₀.₇₅N": {"valence": -0.83, "conduction": 3.65}}}, "lowest held charges as the Fermi level rises through the gap of Al₀.₂₅Ga₀.₇₅N": {"HSE06": ["+1", "−1"], "HISS": ["+1", "−1"], "TASK": ["+1", "−1"], "r²SCAN": ["+1", "−1"]}, "charge_transition_levels": [{"charges": "+1/0", "eV": {"HSE06": 3.57, "HISS": 4.0, "TASK": 3.19, "r²SCAN": 2.9}, "against Al₀.₂₅Ga₀.₇₅N": {"in the gap": ["HSE06", "HISS", "TASK"], "over the conduction edge": ["r²SCAN"]}, "in_HSE06": {"both_charges_can_be_the_lowest": false, "that without the shift of the whole Al₀.₂₅Ga₀.₇₅N against the rest": 9.7, "note": "The two charges differ in their bonds, so the distortion and any relaxation energy include that rebonding, which may have a barrier.", "from the edges of Al₀.₂₅Ga₀.₇₅N, eV": {"over_valence": 3.57, "under_conduction": 0.15}, "from the edges of amorphous SiO₂, eV": {"over_valence": 4.56, "under_conduction": 2.91}, "at the fixed atoms of charge 0": {"vertical_level_eV": 1.89, "relaxation_energy_eV": 1.68}, "eV in a cell of twice the area": 3.64}}, {"charges": "+1/−1", "eV": {"HSE06": 2.83, "HISS": 3.24, "TASK": 2.19, "r²SCAN": 2.17}, "against Al₀.₂₅Ga₀.₇₅N": {"in the gap": ["HSE06", "HISS", "TASK", "r²SCAN"]}, "in_HSE06": {"both_charges_can_be_the_lowest": true, "note": "The two charges differ in their bonds, so the distortion and any relaxation energy include that rebonding, which may have a barrier.", "from the edges of Al₀.₂₅Ga₀.₇₅N, eV": {"over_valence": 2.83, "under_conduction": 0.89}, "from the edges of amorphous SiO₂, eV": {"over_valence": 3.83, "under_conduction": 3.64}, "eV in a cell of twice the area": 2.86}}, {"charges": "0/−1", "eV": {"HSE06": 2.1, "HISS": 2.49, "TASK": 1.19, "r²SCAN": 1.44}, "against Al₀.₂₅Ga₀.₇₅N": {"in the gap": ["HSE06", "HISS", "TASK", "r²SCAN"]}, "in_HSE06": {"both_charges_can_be_the_lowest": false, "mass_weighted_distortion_angstrom_root_u": 4.7, "note": "The two charges differ in their bonds, so the distortion and any relaxation energy include that rebonding, which may have a barrier.", "from the edges of Al₀.₂₅Ga₀.₇₅N, eV": {"over_valence": 2.1, "under_conduction": 1.62}, "from the edges of amorphous SiO₂, eV": {"over_valence": 3.1, "under_conduction": 4.38}, "eV in a cell of twice the area": 2.08}}], "U = E(q+1) + E(q−1) − 2E(q), in eV, by q": {"0": {"HSE06": -1.47, "HISS": -1.5, "TASK": -2.0, "r²SCAN": -1.46}}, "charge_states": [{"charge": "+1", "formation_energy_eV": {"HSE06": -2.92, "HISS": -3.44, "r²SCAN": -2.24}, "in_HSE06": {"net_spin_moment_mu_B": 0, "atoms": [{"atom": "H267", "bonds_angstrom": {"O247": 0.978}, "iao_charge": 0.41}], "new_bonds_angstrom": {"O247–H267": 0.98}, "largest_move_of_a_host_atom_angstrom": {"within 5 Å": 0.13, "beyond": 0.11}, "included_correction_for_periodic_images_eV": 0.15, "near_atoms_angstrom": {"O151": [-1.09, 0.77, -0.25], "O261": [0.67, -1.41, -0.04], "Si191": [-0.99, 1.0, 1.35], "Ga139": [0.52, -1.2, -1.81], "O245": [-0.56, -0.25, 2.26], "Ga140": [-0.44, 1.76, -1.74], "N127": [1.0, 0.6, -2.35], "O225": [0.17, 2.15, 1.54], "Si204": [1.69, -2.37, 0.71], "Si181": [-0.4, -1.83, 2.56], "Ga137": [-2.5, -0.35, -1.93], "N132": [-1.29, -1.77, -2.32], "O238": [3.07, 0.86, -0.07], "O266": [-2.47, 1.42, 1.86], "O265": [1.13, -2.31, 2.23], "O263": [-1.44, -2.66, 1.64], "H267": [1.7, 4.18, 0.77], "O247": [2.4, 3.97, 0.12]}}, "change of HSE06's formation energy in a cell of twice the area, eV": 0.03, "higher_forms_without_the_electronic_search": {"r²SCAN": [{"eV_higher": 0.27, "net_spin_moment_mu_B": 0, "new_bonds_angstrom": {"O238–H267": 1.0}}, {"eV_higher": 0.36, "net_spin_moment_mu_B": 0, "new_bonds_angstrom": {"O151–H267": 1.07, "O261–H267": 1.39}, "broken_bonds_angstrom": {"Ga137–O151": 2.93}}]}}, {"charge": "0", "formation_energy_eV": {"HSE06": 0.64, "HISS": 0.56, "r²SCAN": 0.66}, "in_HSE06": {"net_spin_moment_mu_B": 1, "atoms": [{"atom": "H267", "bonds_angstrom": {"O151": 1.049}, "iao_charge": 0.39}, {"atom": "Ga137", "bonds_angstrom": {"N124": 2.005, "N132": 2.022, "N121": 2.024}, "bond_angles_degrees": [104.4, 105.4, 108.0], "iao_charge": 0.6, "iao_charge_in_the_clean_stack": 0.98}, {"atom": "O151", "bonds_angstrom": {"H267": 1.049, "Si191": 1.662, "Ga140": 2.004}, "bond_angles_degrees": [104.0, 109.7, 140.2], "iao_charge": -0.77, "iao_charge_in_the_clean_stack": -0.82}, {"atom": "Ga142", "bonds_angstrom": {"N121": 1.869, "N135": 1.886, "N126": 1.901}, "bond_angles_degrees": [114.7, 115.3, 118.9], "iao_charge": 1.0, "iao_charge_in_the_clean_stack": 0.99}, {"atom": "O154", "bonds_angstrom": {"Si178": 1.625, "Al144": 1.783}, "bond_angles_degrees": [144.7], "iao_charge": -0.92, "iao_charge_in_the_clean_stack": -0.86}], "new_bonds_angstrom": {"O151–H267": 1.05}, "broken_bonds_angstrom": {"Ga137–O151": 2.92, "Ga142–O154": 2.95}, "largest_move_of_a_host_atom_angstrom": {"within 5 Å": 0.67, "beyond": 0.87}, "hirshfeld_spins": {"Ga137": 0.55, "N121": 0.08}, "hyperfine_couplings_MHz": [{"atom": "Ga137", "isotope": "Ga-69", "isotropic": 3883.9, "principal_values": [3784.8, 3786.3, 4080.6]}, {"atom": "N121", "isotope": "N-14", "isotropic": 40.3, "principal_values": [36.2, 36.4, 48.4]}, {"atom": "N132", "isotope": "N-14", "isotropic": 35.3, "principal_values": [32.3, 32.3, 41.2]}, {"atom": "N124", "isotope": "N-14", "isotropic": 25.9, "principal_values": [22.3, 22.4, 33.1]}], "localised_orbitals": [{"eV": 2.46, "spin": "up", "filling": 1.0, "share_on_the_near_atoms": 0.67, "largest_shares": {"Ga137": 0.52, "N121": 0.09}}], "included_correction_for_periodic_images_eV": 0.0, "near_atoms_angstrom": {"H267": [0.0, 0.0, 0.0], "O151": [-0.61, 0.85, -0.02], "O261": [0.66, -1.22, -0.12], "Si191": [-0.86, 1.21, 1.58], "Ga139": [0.46, -1.25, -1.95], "O245": [-0.44, -0.05, 2.47], "Ga140": [-0.43, 1.76, -1.8], "N127": [0.97, 0.57, -2.4], "Si204": [1.64, -2.25, 0.67], "O225": [0.22, 2.39, 1.75], "Si181": [-0.38, -1.66, 2.66], "Ga137": [-2.66, -0.45, -1.65], "O238": [3.05, 0.87, -0.1], "O263": [-1.53, -2.28, 1.74], "N132": [-1.35, -1.82, -2.35], "O265": [1.11, -2.15, 2.19], "O266": [-2.39, 1.58, 1.81], "N124": [-2.18, 1.33, -2.44], "Al144": [-1.89, -3.51, -1.65], "O154": [-2.76, -3.49, -0.09], "Si178": [-2.59, -3.47, 1.52], "N121": [-4.42, -0.96, -2.5], "Ga142": [-4.81, -2.74, -2.08], "N126": [-3.53, -4.08, -2.48], "N135": [4.87, -3.24, -2.36]}}, "change of HSE06's formation energy in a cell of twice the area, eV": 0.1, "higher_forms_without_the_electronic_search": {"r²SCAN": [{"eV_higher": 0.35, "net_spin_moment_mu_B": 1, "new_bonds_angstrom": {"O151–H267": 1.0}, "broken_bonds_angstrom": {"Ga137–O151": 2.92, "Ga142–O154": 2.92}}, {"eV_higher": 1.01, "net_spin_moment_mu_B": 1, "new_bonds_angstrom": {"O225–H267": 1.03}, "broken_bonds_angstrom": {"Ga140–O151": 2.85}}]}}, {"charge": "−1", "formation_energy_eV": {"HSE06": 2.74, "HISS": 3.05, "r²SCAN": 2.1}, "in_HSE06": {"net_spin_moment_mu_B": 0, "atoms": [{"atom": "H267", "bonds_angstrom": {"Ga137": 1.539}, "iao_charge": -0.1}, {"atom": "Ga137", "bonds_angstrom": {"H267": 1.539, "N124": 1.977, "N132": 1.998, "N121": 2.053}, "bond_angles_degrees": [100.8, 102.8, 103.5, 108.2, 116.6, 121.8], "iao_charge": 0.68, "iao_charge_in_the_clean_stack": 0.98}, {"atom": "O151", "bonds_angstrom": {"Si191": 1.587, "Ga140": 1.816}, "bond_angles_degrees": [146.1], "iao_charge": -0.87, "iao_charge_in_the_clean_stack": -0.82}, {"atom": "Ga142", "bonds_angstrom": {"N121": 1.864, "N135": 1.89, "N126": 1.907}, "bond_angles_degrees": [115.0, 115.4, 118.6], "iao_charge": 1.0, "iao_charge_in_the_clean_stack": 0.99}, {"atom": "O154", "bonds_angstrom": {"Si178": 1.625, "Al144": 1.781}, "bond_angles_degrees": [144.6], "iao_charge": -0.93, "iao_charge_in_the_clean_stack": -0.86}], "new_bonds_angstrom": {"Ga137–H267": 1.54}, "broken_bonds_angstrom": {"Ga137–O151": 2.74, "Ga142–O154": 2.99}, "largest_move_of_a_host_atom_angstrom": {"within 5 Å": 0.63, "beyond": 0.79}, "localised_orbitals": [{"eV": 0.38, "spin": "both", "filling": 1.0, "share_on_the_near_atoms": 0.68, "largest_shares": {"H267": 0.29, "O151": 0.11, "N121": 0.08, "Ga137": 0.06}}], "included_correction_for_periodic_images_eV": 0.16, "near_atoms_angstrom": {"O151": [-0.78, 0.95, -0.15], "O261": [0.64, -1.43, -0.05], "Si191": [-0.82, 1.11, 1.43], "Ga139": [0.42, -1.19, -1.81], "O245": [-0.36, -0.14, 2.34], "Ga140": [-0.46, 1.77, -1.74], "N127": [0.96, 0.58, -2.38], "O225": [0.26, 2.3, 1.71], "Si204": [1.69, -2.38, 0.68], "H267": [-3.03, -0.52, -0.13], "Ga137": [-2.65, -0.42, -1.62], "Si181": [-0.3, -1.73, 2.61], "O238": [3.05, 0.84, -0.09], "N132": [-1.37, -1.79, -2.31], "O266": [-2.34, 1.44, 1.9], "O263": [-1.46, -2.45, 1.78], "O265": [1.19, -2.3, 2.22], "N124": [-2.22, 1.32, -2.46], "Al144": [-1.89, -3.5, -1.63], "O154": [-2.77, -3.55, -0.08], "Si178": [-2.6, -3.55, 1.54], "N121": [-4.42, -0.96, -2.5], "Ga142": [-4.83, -2.73, -2.08], "N126": [-3.54, -4.07, -2.47], "N135": [4.85, -3.24, -2.35]}}, "change of HSE06's formation energy in a cell of twice the area, eV": 0.08, "higher_forms_without_the_electronic_search": {"r²SCAN": [{"eV_higher": 0.21, "net_spin_moment_mu_B": 0, "new_bonds_angstrom": {"Ga140–O225": 1.81, "Si180–H267": 1.44}, "broken_bonds_angstrom": {"Ga140–O151": 3.5, "Si180–O225": 3.43}}, {"eV_higher": 0.58, "net_spin_moment_mu_B": 0, "new_bonds_angstrom": {"Si204–H267": 1.45}, "broken_bonds_angstrom": {"Al144–O154": 3.5, "Si204–O243": 3.17}}, {"eV_higher": 1.02, "net_spin_moment_mu_B": 0, "new_bonds_angstrom": {"Ga140–H267": 1.5}, "broken_bonds_angstrom": {"Ga140–O151": 2.89}}, {"eV_higher": 1.22, "net_spin_moment_mu_B": 0, "new_bonds_angstrom": {"Ga150–H267": 1.51}, "broken_bonds_angstrom": {"Ga150–O243": 3.26}}, {"eV_higher": 1.77, "net_spin_moment_mu_B": 0, "new_bonds_angstrom": {"O151–H267": 1.06, "O261–H267": 1.38}, "broken_bonds_angstrom": {"Ga137–O151": 2.89, "Ga142–O154": 3.08}}, {"eV_higher": 2.09, "net_spin_moment_mu_B": 0, "new_bonds_angstrom": {"Si185–H267": 1.45}, "broken_bonds_angstrom": {"Ga137–O151": 2.86, "Ga142–O154": 2.67, "Si185–O243": 3.03}}, {"eV_higher": 3.31, "net_spin_moment_mu_B": 0, "new_bonds_angstrom": {"Si191–H267": 1.52}, "broken_bonds_angstrom": {"Ga142–O154": 2.62}}]}}], "agreement_of_the_functionals": {"formation_energies_of_one_sign": "3 of 3"}, "run_times": ["r²SCAN relaxation in our DFT code, 29 runs (266 to 267 atoms): 43 to 1,521 s each on 16 vCPUs (AMD EPYC, Intel Xeon, Intel Xeon 6975P-C).", "search of the defect's forms with the learned potential PET-MAD, 2 runs (267 atoms): 349 to 432 s each on 16 vCPUs (AMD EPYC).", "r²SCAN single point with a search for lower states in our DFT code, 5 runs (266 to 267 atoms): 146 to 273 s each on 16 vCPUs (AMD EPYC, Intel Xeon).", "r²SCAN rough single points on the proposed forms in our DFT code, 4 runs (267 atoms): 107 to 190 s each on 16 vCPUs (AMD EPYC, Intel Xeon).", "relaxations with a learned potential, and not DFT, 6 runs (267 atoms): 9 to 15 s each on one shared H100.", "HSE06 relaxation in our DFT code, 4 runs (266 to 533 atoms): 25 to 121 s each on one H100.", "HSE06 single point with a search for lower states in our DFT code (266 atoms): 35 s on one H200.", "HSE06 relaxation in our DFT code, 2 runs (267 atoms): 362 to 400 s each on 16 vCPUs (AMD EPYC).", "HSE06 relaxation in our DFT code (267 atoms): 642 s on 32 vCPUs (AMD EPYC).", "HSE06 single point with a search for lower states in our DFT code, 5 runs (267 atoms): 669 to 5,856 s each on 32 vCPUs (AMD EPYC, Intel Xeon).", "HISS single point with a search for lower states in our DFT code, 3 runs (267 atoms): 705 to 1,078 s each on 32 vCPUs (AMD EPYC, Intel Xeon).", "HISS single point with a search for lower states in our DFT code (266 atoms): 73 s on one H100.", "TASK single point with a search for lower states in our DFT code, 4 runs (266 to 267 atoms): 122 to 461 s each on 16 vCPUs (AMD EPYC, Intel Xeon).", "HSE06 relaxation in our DFT code (532 atoms): 41 s on one H200."]}